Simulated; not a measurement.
{"formula": "InAlP2", "space_group": "I-42d", "property": "point defect", "of": {"defect": "P on In's site"}, "method": {"name": "r²SCAN supercell at one k-point, searched from several starting structures in PBEsol, corrected for its size, and set against HSE06's band edges", "program": "VASP 6.6.1, with our DFT code for the band edges and the permittivity, and pydefect 0.10.1 for the correction", "known_error": "This sort of defect wasn't checked systematically, but donors' levels deeper than 0.1 eV were 0.4 eV from measured ones on average, and anion vacancies' 0.6 eV; formation energies were 0.5 eV off for Schottky and Frenkel pairs, nearly all in halides, and a like calculation of neutral oxygen vacancies was 0.8 eV off."}, "notes": ["Charges from +2 to −2 were calculated, in a supercell of 48 atoms whose images lie 10.6 Å apart. There, at one mean-value k-point, away from Γ, VASP relaxed 15 defect structures with PBEsol, and then, with r²SCAN, the best at each charge that the defect held. A relaxation stops, often at its first step in the second functional, once it is predicted to gain under 4 meV more in the first or 8 meV in the second, and that gain is counted. One that runs out of steps may have up to 50 meV left. The size correction (after Kumagai and Oba) uses a static permittivity of 10.9 to 11.1 by axis.", "Only the nearest neighbours are listed, so longer bonds may be left out.", "The remaining notes are on the crystal's structure and ground state.", "The gap in r²SCAN is typically 20 to 30% too narrow, by our tests."], "structure": {"cell": {"a": 5.691, "c": 11.327}, "sites": [["In", "4a", 0, 0, 0], ["Al", "4b", 0, 0, 0.5], ["P", "8d", 0.2773, 0.25, 0.125]], "relaxed_in": "r²SCAN", "starting_structure": "a calculated one from the Alexandria database"}, "values": {"host_band_gap_eV": 2.36, "stable_charges": [2, 1, 0, -1], "transition_levels": [{"charges": "+2/+1", "above_valence_band_eV": 0.92, "below_conduction_band_eV": 1.44}, {"charges": "+1/0", "above_valence_band_eV": 1.28, "below_conduction_band_eV": 1.07}, {"charges": "0/-1", "above_valence_band_eV": 2.0, "below_conduction_band_eV": 0.35}], "formation_energy_with_fermi_level_at_valence_band_top_eV": {"+2": -0.17, "+1": 0.75, "0": 2.04, "-1": 4.04, "-2": 6.42}, "formation_energy_with_fermi_level_in_mid_gap_eV": 1.93, "growth_for_these_energies": {"favours_the_defect": "most", "chemical_potentials_from_elements_at_0_K_eV": {"P": 0.0, "In": -0.76}, "in_equilibrium_with": ["elemental P", "solid AlP from the Materials Project"]}, "opposite_growth": {"chemical_potentials_from_elements_at_0_K_eV": {"P": -0.76, "In": 0.0}, "in_equilibrium_with": ["elemental In", "solid AlP from the Materials Project"], "adds_to_formation_energy_eV": 1.51}, "unpaired_electrons": {"+2": 0, "+1": 1, "0": 0, "-1": 1}, "capture_of_a_carrier": {"charge_before": 0, "captures": "hole", "zero_phonon_line_eV": 1.29, "relaxation_energy_eV": 0.21, "mean_phonon_energy_meV": 37, "huang_rhys_factor": 5.7, "classical_barrier_to_nonradiative_capture_eV": 1.36, "emission_peak_if_radiative_eV": 1.07, "emission_width_at_300_K_eV": 0.27}}, "ground_state": {"method": "r²SCAN", "program": "our DFT code", "energy_above_hull_meV_per_atom": 0, "magnetic_order": "none"}, "notes_on_the_results": {"notes": ["Aligned by the mean electrostatic potential, HSE06's valence-band top lies 0.28 eV below r²SCAN's, and its conduction-band bottom 0.07 eV above r²SCAN's, whose gap is 2.00 eV with the supercell's settings. Unless it is said below, a deep level stays put while those edges move, so its depth changes by that edge's shift.", "At a charge of +2, it has 4 P at 2.27 Å, where In had 4 P at 2.55 Å. At a charge of +1, with one unpaired electron and 67% of the atoms' spin on three P, it has 4 P at 2.31 to 2.43 Å, where In had 4 P at 2.55 Å. At a charge of 0, it has 4 P at 2.36 to 2.54 Å, where In had 4 P at 2.55 Å. At a charge of −1, with one unpaired electron and 76% of the atoms' spin on three P, it has 3 P at 2.26 to 2.40 Å, where In had 4 P at 2.55 Å (of which 1 P is now 3.42 Å away), and lies 1.1 Å off the site.", "At a charge of 0 the defect can capture a hole from the valence-band top, which frees 1.29 eV. The atoms then move, by 1.6 amu^½ Å in mass-weighted distance, and give 0.21 eV to phonons, so the emission peaks at 1.07 eV. Of that relaxation, 0.05 eV is the correction for the cell's size, mostly for the ions' polarisation beyond it. The motion and its forces are only those within the cell. By the forces that set off that motion, the phonons' mean energy is 37 meV, and so the Huang–Rhys factor is 5.7. That makes the band 0.21 eV wide at half its height in the cold, and 0.27 eV at 300 K. The two states' parabolas cross 1.4 eV up, which is the classical barrier to capture without light. Any error in HSE06's gap passes into these energies. Stiff modes rule the phonons' mean energy, so the Huang–Rhys factor is a lower bound. In our tests in GaN, this method's emission peaks were 0.15 to 0.9 eV too low.", "With the Fermi level less than 0.08 eV above the valence-band top its energy is below zero, so it would form until it had pushed the Fermi level back."]}, "run_times": {"this_property": ["Our DFT code, r²SCAN single point (8 atoms, 75 k-points): 5 s on 4 vCPUs (AMD EPYC).", "Our DFT code, HSE06 single point with band energies (8 atoms, 75 k-points, bands at 3 k-points): 38 s on 16 vCPUs (AMD EPYC).", "Our DFT code, r²SCAN single point with band energies (8 atoms, 5×5×5 k-mesh, bands at 4 k-points): 6 s on 4 vCPUs (AMD EPYC).", "Our DFT code, r²SCAN DFPT Γ-point phonons, permittivity and Born charges with their ground state (8 atoms, 75 k-points, 7×7×7 k-mesh for the density and further k-points of its own for the field's response): 26 s on 16 vCPUs (AMD EPYC).", "pydefect, finite-size charge corrections, 17 runs: 2 to 3 s each on 4 vCPUs (AMD EPYC), summing to 36 s.", "Its runs, timed or not, include those on the perfect crystal, and any on an element, but not those behind its hull of competing phases."]}}